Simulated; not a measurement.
{"formula": "RbKFe2Cl6", "space_group": "C2/c", "property": "relaxed structure and formation energy", "method": {"name": "r²SCAN+U+rVV10 (U = 2.5 eV on Fe)", "program": "dft", "known_error": "On oxides and halides with a U in our tests, it missed measured formation enthalpies by 0.03 eV per atom and volumes by 2% on average. Its competing phases and elements may have used any of our builds. Put on one zero, their energies agreed within 0.13 meV per atom in nine of ten, but about one magnetic run in fifty ended in another state."}, "notes": ["A learned potential took the relaxation's first steps, and DFT finished it. No distortion of lower symmetry was looked for, except any that an order of spins or orbitals brings, so the crystal may be unstable against one.", "The hull is built from a list of measured and predicted phases of these elements, in the same method. Most of those were relaxed by a learned potential and then loosely by DFT, which in a few left the potential's cell as it was.", "The energies of the metals with a U, and of O₂, F₂ and Cl₂, each have a shift that is fitted to measured formation enthalpies.", "A label such as Cl1 counts that element's sites, in the structure's order.", "The formation energy is relative to bcc Rb, bcc K, Fe's fitted energy and Cl₂'s fitted energy.", "Our list of phases has no other structure of this formula, so none was compared.", "In our tests on five chlorides and bromides, the gap in r²SCAN with a U was up to 1.5 eV too narrow.", "r²SCAN+U+rVV10 can choose the wrong magnetic order, or give one to a crystal that really has none."], "caution": "Some of these results are doubtful; see the notes after them.", "values": {"formation_energy_eV_per_atom": -1.589, "energy_above_hull_meV_per_atom": 88, "band_gap_eV": 3.09, "gap_is_direct": true, "least_direct_gap_eV": 3.09, "density_g_per_cm3": 2.52, "volume_Å3_per_atom": 29.54, "magnetic_order": "antiferromagnetic", "kind_of_order_is_decided_in_this_method": true, "net_moment_μB_per_formula_unit": 0.0, "dimensions_of_bonding": 3, "is_polar": false, "nearest_neighbours_Å": {"Fe–Cl": 2.26, "K–Cl": 2.98, "Rb–Cl": 3.27}, "neighbours": {"Rb": "8 Cl at 3.27 to 3.47 Å", "K": "6 Cl (2 at 2.98, 2 at 3.02 and 2 at 3.04 Å) [KCl₆ octahedron, angles 79 to 112°]", "Fe": "4 Cl at 2.26 to 2.43 Å [FeCl₄ tetrahedron, angles 101 to 120°]", "Cl1": "1 Fe at 2.27 Å, 2 K at 3.02 and 3.04 Å and 1 Rb at 3.37 Å", "Cl2": "1 Fe at 2.26 Å, 1 K at 2.98 Å and 1 Rb at 3.27 Å", "Cl3": "2 Fe at 2.40 and 2.43 Å (125° apart) and 2 Rb at 3.41 and 3.47 Å"}, "lowest_mixture_of_other_formulas": [{"formula": "KFeCl3", "space_group": "Pnma", "share_of_atoms": 0.5, "formation_energy_eV_per_atom": -1.671, "structure_is_from": "the Materials Project"}, {"formula": "RbFeCl3", "space_group": "C2/c", "share_of_atoms": 0.5, "formation_energy_eV_per_atom": -1.681, "structure_is_from": "the Materials Project"}], "energy_above_that_mixture_meV_per_atom": 88}, "structure": {"cell": {"a": 14.119, "b": 11.843, "c": 7.225, "beta": 102.02}, "sites": [["Rb", "4e", 0, 0.1667, 0.25], ["K", "4e", 0, 0.5982, 0.25], ["Fe", "8f", 0.2207, 0.097, 0.737], ["Cl", "8f", 0.1168, 0.3996, 0.1512], ["Cl", "8f", 0.1503, 0.2619, 0.6248], ["Cl", "8f", 0.1494, 0.0382, 0.0007]], "relaxed_in": "r²SCAN+U+rVV10 (U = 2.5 eV on Fe)", "before_relaxation": {"source": "a calculated one from the Alexandria database", "space_group": "C2/c", "cell": {"a": 13.81, "b": 13.264, "c": 7.272, "beta": 102.77}, "sites": [["Rb", "4e", 0, 0.1799, 0.25], ["K", "4e", 0, 0.5986, 0.25], ["Fe", "8f", 0.2124, 0.0859, 0.7604], ["Cl", "8f", 0.1196, 0.4064, 0.1699], ["Cl", "8f", 0.1417, 0.2353, 0.6629], ["Cl", "8f", 0.1491, 0.0298, 0.0182]]}}, "notes_on_the_results": {"notes": ["The crystal's relaxation moved far from the starting structure.", "Through its 4 Cl, Fe shares corners with 2 Fe (Fe–Cl–Fe 125°). That count leaves out Rb and K.", "Occupations of the d shells' natural orbitals, out of 1 for each spin, with U = 2.5 eV on Fe: Fe, majority 1.00 × 3, 0.99 × 2 and minority 0.99, 0.10 × 2, 0.05 × 2.", "The electrons with a U may settle in several states, and this is the lowest that a search found in this cell.", "The band gap is direct, at the zone-boundary point k = (1, 0, 0). Here k is in the reciprocal axes of the conventional cell."]}, "run_times": {"relaxation_and_ground_state": ["The learned potential PET-OMat, first guess at the structure, which DFT may not use (20 atoms): 11 s on 4 vCPUs (AMD EPYC).", "r²SCAN+U+rVV10 single point, 22 runs (spin-polarised): from 12 s (20 atoms, 18 k-points, light settings) to 63 s (20 atoms, 75 k-points) on 16 vCPUs (Intel Xeon), summing to 9.1 min.", "r²SCAN+U+rVV10 single point, 3 runs (20 atoms, light settings): from 26 s to 48 s (both of those: 12 k-points, spin-polarised) on 4 vCPUs (Intel Xeon), summing to 1.7 min.", "r²SCAN+U+rVV10 search for the lowest filling of the orbitals, 2 runs (20 atoms, spin-polarised, light settings): 2.2 min (6 k-points) and 4.9 min (4 k-points) on 4 vCPUs (Intel Xeon).", "r²SCAN+U+rVV10 relaxation, 2 runs (20 atoms, spin-polarised): 18 s (18 k-points, 2 steps) and 31 s (24 k-points, 8 steps) on 16 vCPUs (Intel Xeon).", "r²SCAN+U+rVV10 single point with band energies, 2 runs (20 atoms, 75 k-points, spin-polarised): 51 s (bands at 16 k-points) and 98 s (bands at 58 k-points) on 16 vCPUs (Intel Xeon).", "Together these used 3.9 vCPU-hours."]}}